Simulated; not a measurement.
{"formula": "Ca2LaVN4", "space_group": "Pmn2_1", "property": "refractive index and optical absorption", "method": {"name": "r²SCAN by independent particles, moved to HSE06's gap, without excitons, local fields, phonons or spin–orbit coupling", "program": "dft", "known_error": "In our tests on 54 crystals with direct gaps over 1.2 eV, it missed the refractive index measured below the gap by 3% on average, while Abbe numbers were about a quarter too high, and absorption near the edge was often only half the measured."}, "notes": ["r²SCAN misplaces the f levels of La, so the transitions from or to them are unreliable.", "The onsets share the error of HSE06's gap. In our tests on 150 semiconductors to which it gave 1 to 4 eV, HSE06 missed the measured gap by 0.3 eV on average, and was up to about 1 eV too narrow in ionic ones.", "Coordinates of k are in the reciprocal axes of the conventional cell.", "The remaining notes are on the crystal's structure and ground state.", "The gap in r²SCAN is typically 20 to 30% too narrow, by our tests."], "values": {"refractive_index_at_long_wavelengths": 2.43, "electronic_permittivity": 5.9, "refractive_index_at_589_nm": 2.59, "refractive_index_at_589_nm_by_polarisation": {"along a": 2.66, "along b": 2.57, "along c": 2.53}, "birefringence_at_long_wavelengths": 0.093, "birefringence_at_589_nm": 0.13, "abbe_number": 11, "onset_of_direct_absorption_at_1_per_μm_eV": 3.16, "onset_above_band_gap_eV": 0.39, "onset_of_direct_absorption_at_10_per_μm_eV": 3.51, "direct_absorption_at_589_nm_per_μm": 0, "efficiency_of_an_ideal_solar_cell_0.5_μm_thick_by_direct_absorption_percent": 2.8}, "structure": {"cell": {"a": 7.384, "b": 6.689, "c": 5.369}, "sites": [["Ca", "4b", 0.2435, 0.1618, 0], ["La", "2a", 0, 0.3708, 0.498], ["V", "2a", 0, 0.6851, 0.0347], ["N", "2a", 0, 0.4117, 0.979], ["N", "2a", 0, 0.6952, 0.3654], ["N", "4b", 0.2119, 0.8107, 0.9446]], "relaxed_in": "r²SCAN", "starting_structure": "a calculated one from the Alexandria database"}, "ground_state": {"method": "r²SCAN", "program": "dft", "energy_above_hull_meV_per_atom": 54, "magnetic_order": "none"}, "notes_on_the_results": {"notes": ["Every transition is moved up by 0.65 eV, which makes the least direct gap 2.77 eV, as in HSE06. That is also its band gap.", "The transition across r²SCAN's least direct gap, at the zone-boundary point k = (0, 0.5, 0), is forbidden or nearly so: its Kane energy 2|p|²/m is under 0.01 eV. The first transition at that point whose mean Kane energy is 1 eV or more lies 1.84 eV higher.", "Direct absorption that is under 1 per μm, but can still matter in a thick piece, begins at the least direct gap of 2.77 eV.", "Some polarisation reaches 1 per μm at 3.13 eV, and at 3.24 eV all of them do, a spread of 0.11 eV. By axis, it is first reached at 3.13 eV along a, 3.18 eV along b and 3.24 eV along c.", "Up to 10 eV, the mean ε₂, smoothed, has peaks of 7.3 at 4.5 eV and 8.4 at 5.9 eV.", "Sunlight (AM1.5G) offers 3.4 mA/cm² above the band gap of 2.77 eV, of which a film 500 nm thick on a mirror, with no reflection at its front, absorbs 1.3. With only the radiative loss of a perfect absorber with that gap, a film's efficiency would be 2.8%."]}, "run_times": {"this_property": ["HSE06 single point with band energies (16 atoms, 54 k-points, bands at 6 k-points): 32 s on 16 vCPUs (AMD EPYC).", "r²SCAN single point with independent-particle optics, 2 runs (16 atoms, 72 k-points): 33 s (1 k-point for the optics, 79 empty bands) and 6.6 min (109 empty bands) on 4 vCPUs (AMD EPYC).", "Together these used 37 vCPU-minutes."]}}